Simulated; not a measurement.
{"formula": "Ga6Al", "space_group": "P4/nbm", "property": "Bader charges", "method": {"name": "r²SCAN, with Bader's analysis of the density", "program": "our DFT code", "known_error": "In our tests on over 100 crystals, our DFT code's and VASP's mean charges of an element differed by 0.01 e in the median, and by about 0.3 e at most, in perchlorates, where our DFT code's match a calculation with all the electrons."}, "notes": ["A Bader charge is not an oxidation state: in a salt it's usually smaller, and in an alloy it also counts how the atoms share the space.", "Our own script averages the atoms' charges, and gives any maximum of the density on a bond between two like atoms of a non-metal or metalloid to those atoms.", "Electrons between the atoms, as in an electride, count as an atom's unless the density has a maximum there."], "caution": "The crystal's structure or ground state is in some doubt; see the notes after the results.", "values": {"mean_charges_e": {"Ga": -0.12, "Al": 0.73}, "mean_basin_volumes_Å3": {"Ga": 19.2, "Al": 17.7}}, "structure": {"origin_choice": 2, "cell": {"a": 6.248, "c": 6.797}, "sites": [["Ga", "4g", 0.25, 0.25, 0.179], ["Ga", "8m", 0.0902, 0.9098, 0.3464], ["Al", "2c", 0.75, 0.25, 0]], "relaxed_in": "r²SCAN", "starting_structure": "a calculated one from the Alexandria database"}, "ground_state": {"method": "r²SCAN", "program": "our DFT code", "energy_above_hull_meV_per_atom": 148, "magnetic_order": "none"}, "notes_on_the_results": {"notes": ["The remaining notes are on the crystal's structure and ground state.", "The crystal's relaxation moved far from the starting structure."]}, "run_times": {"this_property": ["Our DFT code, r²SCAN single point with Bader charges (14 atoms, 320 k-points): 47 s on 4 vCPUs (Intel Xeon)."]}}